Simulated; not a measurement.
{"material": "amorphous SiO₂/largely crystalline HfO₂ with an oxide layer of 50% Ca and 50% Sm", "family": "dipole layers between amorphous silica and largely crystalline hafnia", "design": {"dopant": "Sm", "codopant": "Ca", "share": 50}, "added_cations_1e14_per_cm2": {"Ca": 3.63, "Sm": 3.63}, "method": "Learned potentials made this structure. NEP89 quenched the two films, and PET-MAD relaxed them, and then, with every mass set to 25 u, melted the middle of the stack at 5000 K, held it at 3200 K for 4.5 ps, cooled it to 1400 K in 9 ps and then to 100 K, and relaxed it. r²SCAN in our DFT code at 500 eV (PAW, Γ point, dipole correction) then relaxed it for up to 12 steps, towards 0.12 eV/Å. Atoms tagged 0 stayed where the potentials put them, and those tagged 2 moved as one body. The undoped stacks' and crystalline oxides' values were calculated beforehand in our DFT code, with the same PAW files. A threshold shift is the vacuum step of a blank, which is the same stack with a layer of HfO₂, less this stack's. The learned potential is poor for open 4f shells, so it melted Y in place of Sm, and only the DFT relaxation tells the two apart. There Sm is trivalent, with its 4f electrons held in the core, so their levels are left out of the gap.", "check_against_measurements": "This method missed its check: for six elements, differences between mean shifts were 0.32 V off, where 0.25 was allowed and predicting no change gives 0.44. That supports a large change's direction, and not its size. The other quantities are unchecked. No measured shift was compared for Ca. No measured shift was compared for Sm.", "limits": "There is no silicon channel, gate metal or fixed charge, and the layer was put at the interface by hand. The potentials have no explicit long-range electrostatics. PET-MAD's energies favour large dipoles more than r²SCAN's do, so it probably exaggerates differences between layers. The slab's free faces can set its gap. The melt's height is fixed by an assumed volume for each oxide, which the added thickness mostly repeats.", "note": "This is one small glass. Its step scatters from glass to glass by 0.6 to 1.2 V, depending on the layer, so only the mean of many is a prediction. A state's shares are as our DFT code divides it among the atoms, and another division would give other shares.", "caution": "Some of these results are doubtful; see the notes after them.", "zero_of_the_shifts": "The blank only adds HfO₂ to HfO₂, which should shift nothing, yet its vacuum step lies 0.26 ± 0.05 V from that of the stack with no layer, for an unknown cause. So the zero of these shifts is unsure by about that much, and those from the blank were mostly more negative than the measured ones.", "threshold_shift_of_all_cells_V": {"mean": -0.645, "standard_error": 0.078, "cells": 128, "mean_from_the_stack_with_no_layer": -0.38}, "r2SCAN": {"vacuum_step_hafnia_less_silica_eV": -1.133, "slab_gap_eV": 4.233, "highest_filled_state_shares": {"O": 0.94, "Si": 0.04, "Hf": 0.0, "Sm": 0.0, "Ca": 0.01}, "lowest_empty_state_shares": {"O": 0.6, "Si": 0.18, "Hf": 0.02, "Sm": 0.13, "Ca": 0.07}, "threshold_shift_V": -0.511, "largest_force_left_eV_per_angstrom": 1.317, "dopants": {"Ca": {"effective_coordination_number": 3.89, "oxygen_bond_angstrom": 2.269, "share_of_its_oxygens_on_Si": 0.53, "share_of_its_oxygens_on_Hf": 0.47}, "Sm": {"effective_coordination_number": 5.05, "oxygen_bond_angstrom": 2.315, "share_of_its_oxygens_on_Si": 0.39, "share_of_its_oxygens_on_Hf": 0.61}}, "Si_O_Si_bridges": 44, "oxygens_on_one_Si": 9, "O_O_bonds": 0}, "structure_from_the_learned_potentials": {"cell_angstrom": [10.5, 10.5, 29.0], "elements": "O O O O O O Si Si Si O O O Si O Si Si Si Si O O O O O Si O O O Si O O Si O O O Si O O O Si O O Si O O O O O Si Si O Si O O O O O Si O O Si O Si O Si Si Si O O Si O O O O Hf Hf O Hf Hf O O Hf O O O Hf O O O O O O O Hf O Hf O O O O O Hf Hf O O O Hf Hf Hf O Hf O Hf O O O Hf O Hf O O O O O Hf O O O O O Hf O O Hf O Hf O O O Hf O O Hf Hf O O O O O O Sm Sm Ca Ca Sm O Ca Ca O O O Sm O", "tags": "110011000000110100011000011101011011011011000001000010111000010101010111122221121222212121222121212221222112111121121212212111122212111111112212111111111111111111", "positions_angstrom": [[10.229, 3.265, 14.068], [2.84, 5.71, 10.782], [2.245, 6.961, 6.189], [9.739, 0.756, 5.403], [1.42, 1.016, 11.342], [7.08, 10.222, 10.553], [4.377, 3.445, 6.971], [8.325, 4.834, 6.751], [2.793, 5.748, 7.118], [3.972, 4.904, 6.339], [1.731, 2.239, 9.041], [9.006, 8.667, 5.731], [3.63, 9.202, 11.615], [9.064, 5.458, 16.024], [6.05, 4.673, 8.979], [7.953, 0.277, 11.875], [5.438, 9.182, 6.807], [8.047, 7.608, 6.528], [8.058, 1.578, 7.174], [2.674, 3.236, 11.364], [3.933, 7.971, 10.609], [2.16, 9.079, 7.94], [0.265, 2.458, 6.979], [9.608, 6.411, 8.762], [4.755, 3.789, 8.531], [6.956, 3.918, 10.139], [1.06, 4.934, 12.68], [0.658, 10.12, 11.393], [3.973, 8.956, 6.132], [8.661, 4.314, 12.204], [6.451, 1.424, 7.051], [7.74, 1.91, 11.778], [6.174, 4.015, 12.646], [10.213, 9.863, 7.61], [10.22, 3.861, 12.566], [0.088, 3.118, 11.15], [1.187, 9.284, 5.532], [5.458, 5.972, 9.798], [4.958, 4.036, 13.773], [9.506, 5.06, 7.864], [9.351, 6.22, 10.306], [2.569, 4.719, 11.993], [5.422, 9.258, 8.45], [1.712, 4.614, 7.59], [3.032, 2.526, 6.857], [6.487, 8.022, 6.401], [5.645, 2.652, 6.339], [3.912, 6.546, 9.911], [9.346, 2.083, 6.313], [3.34, 6.514, 8.43], [2.411, 8.58, 6.404], [6.914, 4.845, 7.598], [7.322, 10.28, 13.274], [8.411, 7.38, 8.137], [0.33, 9.5, 9.984], [9.595, 10.325, 11.974], [1.476, 2.432, 10.634], [0.404, 7.352, 8.533], [8.251, 6.157, 5.814], [1.647, 2.975, 7.612], [6.047, 0.08, 6.248], [8.581, 6.763, 15.125], [5.942, 1.275, 8.584], [7.352, 3.473, 11.653], [10.173, 9.781, 5.989], [5.705, 10.432, 9.589], [8.738, 3.546, 5.83], [4.435, 10.424, 10.691], [0.667, 8.96, 8.554], [5.171, 4.807, 15.158], [1.951, 9.25, 11.946], [4.469, 2.527, 14.03], [4.104, 6.613, 17.709], [2.24, 4.433, 22.065], [9.237, 4.427, 22.071], [0.488, 0.291, 21.773], [0.494, 7.016, 23.166], [7.489, 8.072, 19.439], [5.774, 9.41, 19.841], [7.492, 5.542, 21.786], [9.312, 0.162, 18.279], [7.492, 0.293, 21.78], [5.743, 5.872, 23.597], [0.473, 3.013, 21.582], [3.99, 1.763, 23.166], [7.387, 6.7, 17.903], [2.238, 0.623, 23.583], [4.145, 4.083, 18.013], [5.737, 3.061, 23.55], [2.249, 9.414, 19.901], [2.249, 8.316, 23.529], [4.008, 8.265, 21.578], [0.485, 1.764, 23.165], [7.417, 4.2, 17.994], [3.998, 7.018, 23.165], [9.245, 6.919, 19.63], [9.244, 8.314, 23.543], [0.56, 6.404, 17.898], [2.244, 5.876, 23.589], [2.232, 3.063, 23.532], [5.744, 9.678, 22.061], [0.555, 7.924, 19.451], [9.24, 0.618, 23.591], [3.993, 0.293, 21.771], [5.748, 8.314, 23.541], [7.598, 2.772, 19.417], [5.647, 0.1, 17.994], [5.743, 4.427, 22.074], [3.997, 9.388, 17.951], [4.082, 2.71, 19.483], [2.134, 4.2, 19.755], [5.788, 5.433, 18.365], [5.735, 0.618, 23.589], [0.462, 1.388, 17.885], [2.335, 6.9, 19.626], [7.488, 1.764, 23.173], [5.886, 1.623, 19.423], [9.239, 9.677, 22.064], [2.187, 0.276, 16.13], [9.247, 5.871, 23.595], [3.998, 3.014, 21.585], [0.564, 9.287, 17.91], [3.996, 5.54, 21.781], [2.291, 0.223, 18.138], [9.228, 4.195, 19.936], [5.756, 4.145, 19.977], [7.543, 9.501, 17.882], [9.231, 3.061, 23.549], [7.486, 3.011, 21.588], [2.242, 9.682, 22.058], [9.248, 9.389, 19.898], [0.49, 5.539, 21.78], [4.013, 8.047, 19.46], [2.271, 1.689, 19.63], [0.452, 2.783, 19.456], [9.277, 1.578, 19.813], [10.38, 3.805, 17.749], [8.04, 1.676, 17.633], [2.397, 5.422, 18.104], [5.715, 6.871, 19.778], [0.488, 8.264, 21.58], [7.496, 7.018, 23.172], [9.146, 5.462, 18.17], [7.498, 8.262, 21.583], [4.288, 9.065, 13.053], [9.414, 6.48, 13.745], [9.506, 0.247, 15.945], [3.696, 4.953, 13.124], [9.386, 8.037, 15.781], [0.824, 9.194, 15.682], [0.748, 5.685, 15.012], [3.604, 2.897, 16.094], [5.111, 0.416, 13.893], [7.713, 9.53, 15.432], [7.086, 7.334, 14.855], [4.262, 6.937, 15.16], [8.161, 6.626, 11.958], [2.128, 4.598, 16.264], [1.983, 7.399, 15.148], [4.008, 1.438, 17.813], [9.663, 2.45, 16.167], [5.858, 0.022, 15.99]]}, "structure_after_r2SCAN": {"cell_angstrom": [10.5, 10.5, 29.0], "elements": "O O O O O O Si Si Si O O O Si O Si Si Si Si O O O O O Si O O O Si O O Si O O O Si O O O Si O O Si O O O O O Si Si O Si O O O O O Si O O Si O Si O Si Si Si O O Si O O O O Hf Hf O Hf Hf O O Hf O O O Hf O O O O O O O Hf O Hf O O O O O Hf Hf O O O Hf Hf Hf O Hf O Hf O O O Hf O Hf O O O O O Hf O O O O O Hf O O Hf O Hf O O O Hf O O Hf Hf O O O O O O Sm Sm Ca Ca Sm O Ca Ca O O O Sm O", "tags": "110011000000110100011000011101011011011011000001000010111000010101010111122221121222212121222121212221222112111121121212212111122212111111112212111111111111111111", "positions_angstrom": [[10.433, 3.215, 13.616], [3.278, 5.477, 10.791], [2.245, 6.961, 6.189], [9.739, 0.756, 5.403], [1.03, 1.291, 11.387], [7.131, 10.124, 10.384], [4.377, 3.445, 6.971], [8.325, 4.834, 6.751], [2.793, 5.748, 7.118], [3.972, 4.904, 6.339], [1.731, 2.239, 9.041], [9.006, 8.667, 5.731], [3.694, 9.251, 11.571], [9.587, 5.285, 15.493], [6.05, 4.673, 8.979], [7.971, 0.194, 11.69], [5.438, 9.182, 6.807], [8.047, 7.608, 6.528], [8.058, 1.578, 7.174], [2.972, 3.015, 11.417], [3.787, 7.974, 10.584], [2.16, 9.079, 7.94], [0.265, 2.458, 6.979], [9.608, 6.411, 8.762], [4.755, 3.789, 8.531], [6.916, 3.886, 10.1], [1.62, 4.89, 12.73], [0.644, 10.253, 11.369], [3.973, 8.956, 6.132], [8.844, 4.199, 11.842], [6.451, 1.424, 7.051], [7.845, 1.808, 11.529], [6.534, 3.979, 12.667], [10.213, 9.863, 7.61], [10.437, 4.284, 12.369], [0.481, 3.788, 10.838], [1.187, 9.284, 5.532], [5.591, 6.085, 9.703], [5.478, 4.069, 13.919], [9.506, 5.06, 7.864], [9.313, 6.271, 10.289], [3.041, 4.522, 12.043], [5.422, 9.258, 8.45], [1.712, 4.614, 7.59], [3.032, 2.526, 6.857], [6.487, 8.022, 6.401], [5.645, 2.652, 6.339], [4.005, 6.556, 9.875], [9.346, 2.083, 6.313], [3.34, 6.514, 8.43], [2.411, 8.58, 6.404], [6.914, 4.845, 7.598], [7.306, 10.253, 13.057], [8.411, 7.38, 8.137], [0.52, 9.537, 9.99], [9.577, 10.18, 11.928], [1.585, 2.61, 10.617], [0.404, 7.352, 8.533], [8.251, 6.157, 5.814], [1.647, 2.975, 7.612], [6.047, 0.08, 6.248], [9.229, 6.45, 14.394], [5.942, 1.275, 8.584], [7.528, 3.374, 11.52], [10.173, 9.781, 5.989], [5.732, 10.427, 9.545], [8.738, 3.546, 5.83], [4.477, 10.436, 10.651], [0.667, 8.96, 8.554], [5.914, 5.027, 15.116], [2.024, 9.559, 12.03], [5.094, 2.56, 14.273], [4.735, 6.43, 17.201], [2.904, 4.261, 21.467], [9.901, 4.255, 21.473], [1.152, 0.12, 21.175], [1.158, 6.844, 22.568], [8.145, 7.811, 18.85], [6.46, 9.196, 19.262], [8.156, 5.37, 21.188], [9.968, -0.024, 17.646], [8.156, 0.121, 21.182], [6.407, 5.701, 22.999], [1.137, 2.841, 20.984], [4.654, 1.592, 22.568], [8.075, 6.416, 17.308], [2.902, 0.452, 22.985], [4.724, 3.843, 17.469], [6.401, 2.889, 22.952], [2.843, 9.244, 19.325], [2.913, 8.144, 22.931], [4.672, 8.094, 20.979], [1.149, 1.593, 22.567], [8.121, 3.842, 17.259], [4.662, 6.846, 22.567], [9.907, 6.736, 19.071], [9.908, 8.142, 22.945], [1.19, 6.199, 17.331], [2.908, 5.705, 22.991], [2.896, 2.891, 22.934], [6.408, 9.506, 21.463], [1.191, 7.794, 18.838], [9.904, 0.446, 22.993], [4.657, 0.121, 21.173], [6.412, 8.143, 22.943], [8.161, 2.555, 18.87], [6.39, -0.091, 17.538], [6.407, 4.256, 21.476], [4.611, 9.139, 17.415], [4.756, 2.489, 18.935], [2.74, 4.004, 19.227], [6.426, 5.173, 17.563], [6.399, 0.446, 22.99], [1.18, 1.147, 17.37], [2.963, 6.748, 19.091], [8.152, 1.592, 22.575], [6.489, 1.41, 19.07], [9.903, 9.506, 21.466], [2.99, 0.302, 15.526], [9.911, 5.699, 22.997], [4.662, 2.842, 20.986], [1.226, 9.095, 17.229], [4.66, 5.368, 21.183], [2.965, -0.02, 17.649], [9.849, 4.014, 19.342], [6.48, 3.982, 19.299], [8.28, 9.147, 17.294], [9.895, 2.89, 22.95], [8.15, 2.839, 20.99], [2.906, 9.51, 21.459], [9.974, 9.225, 19.288], [1.154, 5.367, 21.182], [4.7, 7.813, 18.886], [2.94, 1.498, 19.064], [1.092, 2.574, 18.856], [9.886, 1.429, 19.133], [10.974, 3.576, 17.127], [8.292, 1.23, 17.196], [3.096, 5.244, 17.657], [6.389, 6.638, 19.082], [1.152, 8.092, 20.982], [8.16, 6.846, 22.574], [9.806, 5.263, 17.651], [8.162, 8.091, 20.984], [4.387, 9.039, 12.974], [9.928, 5.813, 13.034], [10.02, 0.157, 15.43], [4.178, 4.802, 13.167], [10.206, 7.728, 14.754], [1.548, 9.324, 14.829], [1.426, 5.789, 14.858], [3.54, 2.448, 15.804], [5.254, 0.349, 13.966], [8.301, 9.28, 14.864], [7.796, 7.081, 13.984], [4.907, 7.266, 14.955], [7.902, 6.374, 11.755], [2.788, 4.474, 15.86], [2.732, 7.493, 14.91], [4.723, 1.173, 17.331], [9.734, 2.569, 15.6], [6.336, -0.563, 15.596]]}, "notes_on_the_results": {"known_limit": "Where our DFT code holds a lanthanide's 4f shell in the core, it uses pslibrary's PAW files with an added f projector. That projector was set by agreement with VASP, so a repeat in VASP isn't wholly independent. "}, "run_times": ["melt and quench of 2 cells with the learned potential PET-MAD, 64 runs (162 atoms): 2,143 to 5,808 s each on 4 vCPUs (AMD EPYC, Intel Xeon).", "r²SCAN relaxation in our DFT code, 128 runs (162 atoms): 126 to 911 s each on 16 vCPUs (AMD EPYC, Intel Xeon).", "HSE06 single point in our DFT code, 4 runs (162 atoms): 661 to 1,191 s each on 16 vCPUs (AMD EPYC, Intel Xeon)."]}